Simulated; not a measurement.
{"material": "amorphous AlBO₃ on InGaAs₂", "family": "amorphous insulators on silicon, germanium and other cubic channels", "design": {"channel": "InGaAs2", "host": "Al", "guest": "B", "share": 0.5, "nitrogen": 0}, "what": "one periodic stack of amorphous AlBO₃ and InGaAs₂(001), with two interfaces", "formula": "Al35Ga24In24As40B35O117", "method": "A stack is periodic, with two abrupt interfaces on InGaAs₂(001), and has no native oxide, interlayer, hydrogen or fixed charge. Both of the channel's faces end in Ga and In. The insulator has just enough extra anions to take the electrons of the faces' cut bonds. The channel is an unstrained, ordered cell of eight atoms, and not a random alloy. The insulator was melted and quenched between the faces by the learned potential PET-MAD, with every mass set to 25 u, under restraints that keep the channel whole, its back bonds free of anions, the anions apart and the film unpolarised. Then r²SCAN relaxed it for up to about eight steps at one k-point, with the channel's inner planes held, and lined up the two sides by the potentials at their atoms. The insulator's edges are medians over 6 cells of the glass alone, which PET-MAD quenched and r²SCAN relaxed. They are from PBE0 with 1/ε∞ of exact exchange, in one snapshot of PET-MAD's zero-point and 300 K vibrations. The channel's edges are HSE06's at r²SCAN's lattice, with the valence edge raised as spin–orbit coupling raises r²SCAN's. The code is our DFT code, but for the channel's lattice and spin–orbit shift and the glass's ε∞, which are VASP's.", "check_against_measurements": {"summary": "This method failed its check, against internal photoemission from one group on 12 channels and photoemission from seven groups on silicon. Between channels, a change in the insulator's conduction edge over the channel's valence edge was 0.68 eV off (root mean square), where 0.5 was allowed and predicting no change gives 0.70. A change of insulator was 0.69 eV off for electrons, against 0.64, and 0.87 for holes, against 0.92. Without silica, both were about twice as far off as predicting no change. Against internal photoemission, the conduction edges of insulators other than silica lay 0.5 eV too low on silicon, on average, and 0.5 eV too high on germanium. Barriers for holes were 0.7 eV too high on average, and Al₂O₃'s and HfO₂'s on silicon 0.9 to 2.3 eV too high. Nine of the alloy channels weren't compared, SiGe among them. The channel's gap, which the barrier for electrons subtracts, is unchecked, as are the density, the permittivity and the bonds.", "properties": {}}, "caveats": ["The potential feels no long-range field, and it sets where the ions near the interface end up, and so the interface's dipole. Melting eight pairs again in r²SCAN moved their mean barriers by up to 0.7 eV, and the standard errors leave that out.", "A stack has a gap if r²SCAN gives it over 0.3 eV at its one k-point. The others are averaged in, and the mean is unsound if they are the majority.", "By our own rule, a cell is partly crystallised if its cations' strongest Bragg peak is over half a perfect crystal's. Glassy ones have 0.15 to 0.4 of it, and some lie between.", "The hybrid's gaps of these glasses can miss those of real films by about 2 eV either way. Silica's is 9.9 eV against a measured 8.9 (Afanas'ev and Stesmans, 2000)."], "against_photoemission": "This very pair wasn't compared. In the check's Al₂O₃ on InGaAs₂, the insulator's conduction edge over the channel's valence edge is 0.27 eV below one group's measured value, and the barrier for holes is 1.33 eV above what follows from that group's gap of the insulator. This design may miss by another amount.", "this_stack": {"electron_barrier_ev": 3.584, "hole_barrier_ev": 4.382, "r2scan_gap_at_one_k_point_ev": 1.245}, "mean_of_all_stacks": {"electron_barrier_ev": 4.162, "hole_barrier_ev": 3.797, "percent_with_a_gap": 100.0}, "partly_crystallised": false, "strongest_bragg_peak_of_the_cations": 0.164, "mean_atom_of_the_channel_faces": {"bonds_to_insulator_anions": 2.25, "bonds_to_insulator_cations": 0.312, "bonds_along_the_face": 0.0, "share_with_under_four_bonds": 0.0}, "largest_force_left_ev_angstrom": 0.054, "quench_ps": 14.4, "structure_from_learned_potential": {"lattice_angstrom": [[11.782, 0.0, 0.0], [0.0, 11.782, 0.0], [0.0, 0.0, 33.877]], "sites_fractional": [["Ga", 0.0014, 0.0182, 0.4274], ["In", 0.2455, 0.2327, 0.4342], ["Ga", 0.9993, 0.4958, 0.4214], ["In", 0.2504, 0.7518, 0.4335], ["Ga", 0.491, 0.97, 0.4395], ["In", 0.7796, 0.2983, 0.443], ["Ga", 0.5217, 0.5595, 0.4389], ["In", 0.771, 0.7793, 0.4309], ["As", 0.1241, 0.3648, 0.3878], ["As", 0.3971, 0.1196, 0.3949], ["As", 0.1177, 0.8801, 0.3899], ["As", 0.3904, 0.638, 0.3895], ["As", 0.6189, 0.3929, 0.3989], ["As", 0.8788, 0.1487, 0.3921], ["As", 0.6156, 0.8775, 0.3889], ["As", 0.8831, 0.6343, 0.3871], ["Ga", 0.0006, 0.2503, 0.3458], ["In", 0.2574, 0.0044, 0.3485], ["Ga", 0.0047, 0.7549, 0.3465], ["In", 0.2569, 0.5042, 0.3483], ["Ga", 0.5068, 0.2551, 0.3514], ["In", 0.7524, 0.0082, 0.3488], ["Ga", 0.5046, 0.7552, 0.3458], ["In", 0.747, 0.4996, 0.3481], ["As", 0.1151, 0.125, 0.3043], ["As", 0.385, 0.375, 0.3043], ["As", 0.1151, 0.625, 0.3043], ["As", 0.385, 0.875, 0.3043], ["As", 0.6151, 0.125, 0.3043], ["As", 0.885, 0.375, 0.3043], ["As", 0.6151, 0.625, 0.3043], ["As", 0.885, 0.875, 0.3043], ["Ga", 0.0, 0.0, 0.2608], ["In", 0.25, 0.25, 0.2608], ["Ga", 0.0, 0.5, 0.2608], ["In", 0.25, 0.75, 0.2608], ["Ga", 0.5, 0.0, 0.2608], ["In", 0.75, 0.25, 0.2608], ["Ga", 0.5, 0.5, 0.2608], ["In", 0.75, 0.75, 0.2608], ["As", 0.1151, 0.375, 0.2174], ["As", 0.385, 0.125, 0.2174], ["As", 0.1151, 0.875, 0.2174], ["As", 0.385, 0.625, 0.2174], ["As", 0.6151, 0.375, 0.2174], ["As", 0.885, 0.125, 0.2174], ["As", 0.6151, 0.875, 0.2174], ["As", 0.885, 0.625, 0.2174], ["Ga", 0.0, 0.25, 0.1739], ["In", 0.25, 0.0, 0.1739], ["Ga", 0.0, 0.75, 0.1739], ["In", 0.25, 0.5, 0.1739], ["Ga", 0.5, 0.25, 0.1739], ["In", 0.75, 0.0, 0.1739], ["Ga", 0.5, 0.75, 0.1739], ["In", 0.75, 0.5, 0.1739], ["As", 0.1151, 0.125, 0.1304], ["As", 0.385, 0.375, 0.1304], ["As", 0.1151, 0.625, 0.1304], ["As", 0.385, 0.875, 0.1304], ["As", 0.6151, 0.125, 0.1304], ["As", 0.885, 0.375, 0.1304], ["As", 0.6151, 0.625, 0.1304], ["As", 0.885, 0.875, 0.1304], ["Ga", 0.9947, 0.0086, 0.088], ["In", 0.2526, 0.2499, 0.0872], ["Ga", 0.9996, 0.5018, 0.0888], ["In", 0.2429, 0.7593, 0.0863], ["Ga", 0.4928, 0.0068, 0.0894], ["In", 0.745, 0.2555, 0.0865], ["Ga", 0.5061, 0.5006, 0.085], ["In", 0.7479, 0.7493, 0.0881], ["As", 0.1226, 0.3867, 0.0469], ["As", 0.3765, 0.1188, 0.0442], ["As", 0.1218, 0.9057, 0.0452], ["As", 0.3904, 0.6364, 0.0461], ["As", 0.6256, 0.3773, 0.036], ["As", 0.875, 0.1251, 0.0441], ["As", 0.6181, 0.8882, 0.0513], ["As", 0.8823, 0.6227, 0.0442], ["Ga", 0.0094, 0.2459, 0.0109], ["In", 0.2569, 0.9998, 0.9878], ["Ga", 0.004, 0.7654, 0.0141], ["In", 0.2351, 0.5394, 0.0056], ["Ga", 0.5079, 0.2253, 0.0029], ["In", 0.7413, 0.9945, 0.9995], ["Ga", 0.4867, 0.7883, 0.0091], ["In", 0.8031, 0.4707, 0.9932], ["B", 0.6619, 0.2931, 0.5232], ["O", 0.8741, 0.8706, 0.9142], ["O", 0.8435, 0.3442, 0.8055], ["O", 0.3994, 0.1965, 0.5576], ["B", 0.7024, 0.0115, 0.8321], ["Al", 0.4817, 0.4558, 0.6691], ["Al", 0.1463, 0.4674, 0.8283], ["O", 0.4286, 0.3322, 0.8414], ["O", 0.3986, 0.4268, 0.5524], ["O", 0.9305, 0.3482, 0.9777], ["O", 0.1412, 0.7647, 0.8904], ["O", 0.118, 0.756, 0.5695], ["Al", 0.8018, 0.7612, 0.8905], ["O", 0.3369, 0.6254, 0.5472], ["O", 0.9978, 0.7586, 0.9554], ["B", 0.7295, 0.55, 0.5505], ["O", 0.937, 0.5442, 0.7758], ["B", 0.0009, 0.7797, 0.553], ["B", 0.4352, 0.6768, 0.7017], ["B", 0.5687, 0.0808, 0.8818], ["B", 0.0782, 0.4154, 0.6811], ["O", 0.8198, 0.0073, 0.8262], ["O", 0.6711, 0.6797, 0.6872], ["Al", 0.4341, 0.3221, 0.5925], ["O", 0.2343, 0.7674, 0.7434], ["Al", 0.9928, 0.3966, 0.9328], ["B", 0.7386, 0.7249, 0.6607], ["O", 0.1254, 0.3833, 0.719], ["O", 0.7557, 0.2408, 0.5029], ["O", 0.8801, 0.5131, 0.9319], ["O", 0.9036, 0.199, 0.5729], ["B", 0.6849, 0.4585, 0.7232], ["B", 0.8882, 0.4496, 0.6463], ["B", 0.9145, 0.8432, 0.9502], ["O", 0.6212, 0.7414, 0.7925], ["O", 0.4904, 0.6563, 0.7348], ["O", 0.362, 0.1434, 0.852], ["B", 0.9834, 0.6211, 0.7994], ["O", 0.9674, 0.1044, 0.4992], ["B", 0.6143, 0.5285, 0.8529], ["O", 0.2171, 0.4892, 0.5752], ["O", 0.7701, 0.9957, 0.7075], ["Al", 0.3055, 0.1598, 0.5192], ["Al", 0.925, 0.47, 0.5087], ["O", 0.7783, 0.3814, 0.7264], ["O", 0.1532, 0.5836, 0.7287], ["O", 0.9676, 0.3615, 0.5383], ["O", 0.4163, 0.5967, 0.6709], ["Al", 0.5257, 0.9869, 0.9538], ["O", 0.6292, 0.9862, 0.8036], ["O", 0.1186, 0.1049, 0.4553], ["O", 0.7662, 0.2559, 0.9087], ["Al", 0.6546, 0.7269, 0.5062], ["O", 0.9591, 0.9725, 0.6836], ["O", 0.5712, 0.3235, 0.5013], ["O", 0.5543, 0.35, 0.9308], ["B", 0.3401, 0.9267, 0.4962], ["O", 0.2743, 0.0063, 0.7102], ["O", 0.6514, 0.8517, 0.7333], ["B", 0.3273, 0.2793, 0.6609], ["O", 0.9233, 0.6668, 0.8839], ["O", 0.9856, 0.8941, 0.8454], ["Al", 0.8727, 0.9066, 0.501], ["Al", 0.5633, 0.8839, 0.7754], ["O", 0.0512, 0.7511, 0.7156], ["O", 0.2187, 0.9524, 0.8779], ["O", 0.0339, 0.77, 0.6332], ["O", 0.4952, 0.0311, 0.906], ["O", 0.59, 0.103, 0.9794], ["O", 0.8515, 0.7567, 0.668], ["O", 0.8979, 0.9214, 0.4499], ["Al", 0.4013, 0.4576, 0.865], ["B", 0.0559, 0.2392, 0.8682], ["O", 0.3927, 0.7827, 0.6891], ["Al", 0.8415, 0.2954, 0.6881], ["B", 0.6858, 0.7139, 0.8242], ["O", 0.1856, 0.1808, 0.7303], ["O", 0.9514, 0.7309, 0.806], ["O", 0.2096, 0.8641, 0.9429], ["B", 0.148, 0.706, 0.7296], ["O", 0.0212, 0.2573, 0.7602], ["B", 0.7561, 0.9087, 0.7332], ["O", 0.726, 0.727, 0.6194], ["Al", 0.6308, 0.9782, 0.5263], ["O", 0.2534, 0.4911, 0.8627], ["O", 0.157, 0.1522, 0.5228], ["O", 0.8743, 0.1578, 0.6897], ["O", 0.1432, 0.4556, 0.6538], ["O", 0.3879, 0.3494, 0.6838], ["O", 0.8785, 0.8821, 0.986], ["O", 0.4235, 0.4958, 0.4717], ["O", 0.6015, 0.4475, 0.6985], ["B", 0.6364, 0.7712, 0.9485], ["O", 0.0271, 0.5797, 0.5063], ["O", 0.3717, 0.8721, 0.4603], ["B", 0.1933, 0.8676, 0.9021], ["Al", 0.3272, 0.8767, 0.729], ["B", 0.8675, 0.2071, 0.9046], ["O", 0.287, 0.1747, 0.6706], ["O", 0.3553, 0.0404, 0.4951], ["Al", 0.1801, 0.218, 0.9419], ["Al", 0.8523, 0.1447, 0.5295], ["O", 0.7834, 0.0081, 0.5269], ["O", 0.6974, 0.7154, 0.9208], ["Al", 0.1706, 0.3895, 0.6081], ["O", 0.3279, 0.2783, 0.4872], ["Al", 0.8918, 0.6932, 0.6185], ["O", 0.6946, 0.6106, 0.841], ["O", 0.6588, 0.426, 0.8605], ["Al", 0.981, 0.8273, 0.6809], ["Al", 0.1485, 0.7232, 0.9492], ["O", 0.8375, 0.8747, 0.7588], ["Al", 0.9688, 0.2728, 0.807], ["O", 0.7897, 0.525, 0.5181], ["B", 0.1023, 0.6207, 0.4807], ["O", 0.7604, 0.7956, 0.8406], ["Al", 0.376, 0.7239, 0.6395], ["O", 0.1114, 0.5906, 0.4418], ["Al", 0.2451, 0.7365, 0.5365], ["O", 0.6689, 0.3058, 0.5626], ["B", 0.9487, 0.5716, 0.9059], ["B", 0.2531, 0.116, 0.7038], ["O", 0.5963, 0.9809, 0.4768], ["O", 0.5035, 0.5579, 0.8561], ["O", 0.1093, 0.1613, 0.9818], ["B", 0.9756, 0.2898, 0.57], ["Al", 0.218, 0.4791, 0.914], ["O", 0.6139, 0.8343, 0.5425], ["O", 0.2881, 0.1133, 0.9378], ["O", 0.2366, 0.744, 0.6256], ["Al", 0.9317, 0.0289, 0.8618], ["B", 0.1324, 0.7559, 0.6114], ["O", 0.9141, 0.7235, 0.5694], ["Al", 0.6766, 0.3899, 0.6047], ["B", 0.4984, 0.1439, 0.5763], ["Al", 0.8726, 0.8643, 0.8079], ["O", 0.0523, 0.3101, 0.5995], ["B", 0.4445, 0.3633, 0.9414], ["O", 0.643, 0.8917, 0.9526], ["B", 0.113, 0.2633, 0.7378], ["B", 0.4401, 0.225, 0.8525], ["O", 0.6426, 0.632, 0.5469], ["O", 0.9953, 0.8602, 0.5258], ["O", 0.42, 0.911, 0.9802], ["O", 0.4024, 0.3153, 0.9748], ["Al", 0.4338, 0.3808, 0.5016], ["O", 0.4844, 0.7451, 0.6086], ["O", 0.6692, 0.036, 0.87], ["O", 0.0523, 0.5166, 0.9023], ["O", 0.1431, 0.6909, 0.0017], ["O", 0.9655, 0.2817, 0.8986], ["O", 0.6129, 0.6709, 0.4605], ["O", 0.0725, 0.6006, 0.8263], ["O", 0.3025, 0.8682, 0.5275], ["O", 0.7022, 0.542, 0.7527], ["O", 0.9115, 0.5514, 0.6343], ["B", 0.8716, 0.0415, 0.6933], ["O", 0.8915, 0.0957, 0.9053], ["Al", 0.2707, 0.0874, 0.8861], ["O", 0.1818, 0.7046, 0.4903], ["O", 0.9976, 0.1577, 0.8414], ["O", 0.2319, 0.5964, 0.9442], ["Al", 0.6088, 0.7394, 0.5844], ["B", 0.0816, 0.1223, 0.495], ["O", 0.3702, 0.4244, 0.9167], ["Al", 0.6348, 0.688, 0.7383], ["O", 0.1481, 0.3657, 0.9402], ["O", 0.0744, 0.3371, 0.8408], ["O", 0.9606, 0.3942, 0.6768], ["O", 0.911, 0.418, 0.4585], ["Al", 0.6413, 0.3137, 0.8915], ["B", 0.3159, 0.5175, 0.5581], ["O", 0.7935, 0.3741, 0.6441], ["O", 0.1494, 0.1906, 0.8893], ["O", 0.5689, 0.71, 0.9726], ["B", 0.162, 0.4816, 0.7449], ["Al", 0.0343, 0.7452, 0.8533], ["O", 0.5518, 0.1962, 0.8688], ["O", 0.5182, 0.2037, 0.6096], ["O", 0.7836, 0.7863, 0.4922], ["O", 0.7427, 0.5088, 0.5869], ["O", 0.5591, 0.0632, 0.559], ["O", 0.1915, 0.4457, 0.7806], ["O", 0.5332, 0.4192, 0.6211], ["Al", 0.8215, 0.4536, 0.7735], ["O", 0.3036, 0.3173, 0.6213], ["O", 0.4268, 0.9005, 0.7645]]}, "structure_after_r2scan": {"lattice_angstrom": [[11.782, 0.0, 0.0], [0.0, 11.782, 0.0], [0.0, 0.0, 33.877]], "sites_fractional": [["Ga", 0.9965, 0.0061, 0.4276], ["In", 0.2378, 0.2203, 0.4338], ["Ga", 0.9957, 0.4857, 0.4192], ["In", 0.2468, 0.737, 0.4323], ["Ga", 0.4844, 0.9595, 0.441], ["In", 0.7769, 0.2848, 0.4415], ["Ga", 0.5163, 0.5413, 0.4375], ["In", 0.7667, 0.7677, 0.4294], ["As", 0.1233, 0.3565, 0.387], ["As", 0.3956, 0.1132, 0.3956], ["As", 0.1167, 0.8721, 0.3903], ["As", 0.3899, 0.6296, 0.3885], ["As", 0.6166, 0.3814, 0.3981], ["As", 0.8778, 0.1392, 0.3917], ["As", 0.6114, 0.8721, 0.3897], ["As", 0.881, 0.6268, 0.3859], ["Ga", 0.9969, 0.2457, 0.3455], ["In", 0.2544, 0.0008, 0.3489], ["Ga", 0.0021, 0.7514, 0.3463], ["In", 0.2532, 0.4999, 0.3481], ["Ga", 0.5033, 0.2502, 0.3512], ["In", 0.7478, 0.0027, 0.349], ["Ga", 0.5018, 0.7518, 0.3458], ["In", 0.7423, 0.4942, 0.3478], ["As", 0.1151, 0.125, 0.3043], ["As", 0.385, 0.375, 0.3043], ["As", 0.1151, 0.625, 0.3043], ["As", 0.385, 0.875, 0.3043], ["As", 0.6151, 0.125, 0.3043], ["As", 0.885, 0.375, 0.3043], ["As", 0.6151, 0.625, 0.3043], ["As", 0.885, 0.875, 0.3043], ["Ga", 0.0, 0.0, 0.2608], ["In", 0.25, 0.25, 0.2608], ["Ga", 0.0, 0.5, 0.2608], ["In", 0.25, 0.75, 0.2608], ["Ga", 0.5, 0.0, 0.2608], ["In", 0.75, 0.25, 0.2608], ["Ga", 0.5, 0.5, 0.2608], ["In", 0.75, 0.75, 0.2608], ["As", 0.1151, 0.375, 0.2174], ["As", 0.385, 0.125, 0.2174], ["As", 0.1151, 0.875, 0.2174], ["As", 0.385, 0.625, 0.2174], ["As", 0.6151, 0.375, 0.2174], ["As", 0.885, 0.125, 0.2174], ["As", 0.6151, 0.875, 0.2174], ["As", 0.885, 0.625, 0.2174], ["Ga", 0.0, 0.25, 0.1739], ["In", 0.25, 0.0, 0.1739], ["Ga", 0.0, 0.75, 0.1739], ["In", 0.25, 0.5, 0.1739], ["Ga", 0.5, 0.25, 0.1739], ["In", 0.75, 0.0, 0.1739], ["Ga", 0.5, 0.75, 0.1739], ["In", 0.75, 0.5, 0.1739], ["As", 0.1151, 0.125, 0.1304], ["As", 0.385, 0.375, 0.1304], ["As", 0.1151, 0.625, 0.1304], ["As", 0.385, 0.875, 0.1304], ["As", 0.6151, 0.125, 0.1304], ["As", 0.885, 0.375, 0.1304], ["As", 0.6151, 0.625, 0.1304], ["As", 0.885, 0.875, 0.1304], ["Ga", 0.9942, 0.007, 0.0879], ["In", 0.2536, 0.248, 0.0868], ["Ga", 0.9991, 0.5007, 0.0879], ["In", 0.2432, 0.7571, 0.0867], ["Ga", 0.4945, 0.0047, 0.0889], ["In", 0.7438, 0.2558, 0.0865], ["Ga", 0.5042, 0.4986, 0.0851], ["In", 0.7485, 0.7484, 0.0878], ["As", 0.1177, 0.3784, 0.0458], ["As", 0.3699, 0.1078, 0.0438], ["As", 0.1141, 0.8949, 0.0439], ["As", 0.3842, 0.629, 0.0453], ["As", 0.6178, 0.3702, 0.035], ["As", 0.8679, 0.1179, 0.0449], ["As", 0.6162, 0.8836, 0.0498], ["As", 0.8737, 0.6143, 0.0426], ["Ga", 0.0014, 0.2362, 0.0113], ["In", 0.2489, 0.9815, 0.9875], ["Ga", 0.999, 0.7514, 0.0126], ["In", 0.2303, 0.528, 0.0042], ["Ga", 0.5015, 0.2137, 0.0026], ["In", 0.7353, 0.9941, 0.997], ["Ga", 0.483, 0.7782, 0.0092], ["In", 0.792, 0.4593, 0.9921], ["B", 0.6515, 0.2676, 0.52], ["O", 0.8743, 0.8587, 0.907], ["O", 0.8302, 0.3032, 0.8024], ["O", 0.4036, 0.1695, 0.5554], ["B", 0.6884, 0.9793, 0.8301], ["Al", 0.4766, 0.4227, 0.6664], ["Al", 0.1283, 0.4351, 0.8277], ["O", 0.41, 0.3062, 0.8392], ["O", 0.3948, 0.4, 0.5507], ["O", 0.9188, 0.335, 0.9776], ["O", 0.1285, 0.7407, 0.8883], ["O", 0.1147, 0.7296, 0.568], ["Al", 0.7954, 0.741, 0.8888], ["O", 0.3334, 0.5981, 0.546], ["O", 0.9848, 0.7514, 0.9539], ["B", 0.7285, 0.5202, 0.5471], ["O", 0.9236, 0.5084, 0.7755], ["B", 0.9979, 0.7533, 0.5519], ["B", 0.4302, 0.6438, 0.6989], ["B", 0.5513, 0.0553, 0.8795], ["B", 0.0726, 0.3786, 0.68], ["O", 0.806, 0.9745, 0.8273], ["O", 0.6699, 0.6423, 0.6859], ["Al", 0.4315, 0.2914, 0.5902], ["O", 0.2276, 0.7308, 0.7382], ["Al", 0.9782, 0.3735, 0.9316], ["B", 0.7351, 0.688, 0.6587], ["O", 0.1155, 0.3465, 0.7185], ["O", 0.7491, 0.2192, 0.5012], ["O", 0.8653, 0.4916, 0.9293], ["O", 0.8896, 0.1838, 0.5718], ["B", 0.6778, 0.4234, 0.7209], ["B", 0.8844, 0.4148, 0.6436], ["B", 0.908, 0.8402, 0.9461], ["O", 0.6141, 0.7085, 0.7901], ["O", 0.4846, 0.6221, 0.732], ["O", 0.3446, 0.1175, 0.8506], ["B", 0.9688, 0.5898, 0.7978], ["O", 0.9642, 0.0844, 0.5003], ["B", 0.5978, 0.4996, 0.8499], ["O", 0.2155, 0.4623, 0.5754], ["O", 0.7611, 0.9601, 0.7028], ["Al", 0.3031, 0.1378, 0.5184], ["Al", 0.9266, 0.4482, 0.5061], ["O", 0.7723, 0.3472, 0.7236], ["O", 0.1422, 0.5469, 0.7272], ["O", 0.9667, 0.3364, 0.5348], ["O", 0.4121, 0.5642, 0.6678], ["Al", 0.516, 0.9732, 0.9534], ["O", 0.6206, 0.9535, 0.8001], ["O", 0.1123, 0.0954, 0.4554], ["O", 0.7489, 0.2342, 0.906], ["Al", 0.6557, 0.7008, 0.5046], ["O", 0.9521, 0.9378, 0.6811], ["O", 0.5666, 0.3038, 0.4965], ["O", 0.539, 0.329, 0.926], ["B", 0.3391, 0.9032, 0.4962], ["O", 0.267, 0.9713, 0.7066], ["O", 0.6437, 0.8175, 0.7304], ["B", 0.3224, 0.2456, 0.658], ["O", 0.9129, 0.6446, 0.882], ["O", 0.9767, 0.8645, 0.8414], ["Al", 0.8699, 0.8858, 0.5006], ["Al", 0.5551, 0.8504, 0.7724], ["O", 0.0392, 0.714, 0.7149], ["O", 0.2029, 0.9297, 0.8756], ["O", 0.0316, 0.7358, 0.6321], ["O", 0.4795, 0.012, 0.9056], ["O", 0.5813, 0.0922, 0.9772], ["O", 0.8475, 0.7218, 0.6653], ["O", 0.8937, 0.9076, 0.4497], ["Al", 0.3841, 0.4311, 0.8632], ["B", 0.037, 0.2087, 0.8683], ["O", 0.3896, 0.7502, 0.6863], ["Al", 0.834, 0.2611, 0.6852], ["B", 0.6755, 0.6845, 0.823], ["O", 0.1744, 0.1431, 0.7269], ["O", 0.936, 0.6995, 0.8029], ["O", 0.2012, 0.8416, 0.9402], ["B", 0.1382, 0.6693, 0.7271], ["O", 0.0149, 0.2181, 0.7602], ["B", 0.747, 0.8769, 0.7301], ["O", 0.7213, 0.6889, 0.6175], ["Al", 0.6272, 0.9514, 0.5275], ["O", 0.2364, 0.4633, 0.8611], ["O", 0.1551, 0.1294, 0.5237], ["O", 0.8666, 0.1233, 0.6868], ["O", 0.1407, 0.4185, 0.6537], ["O", 0.383, 0.3161, 0.6807], ["O", 0.8713, 0.8923, 0.9787], ["O", 0.4155, 0.4748, 0.469], ["O", 0.5953, 0.4116, 0.696], ["B", 0.6319, 0.7602, 0.9489], ["O", 0.0299, 0.5559, 0.5044], ["O", 0.3706, 0.8511, 0.4599], ["B", 0.1815, 0.8442, 0.8998], ["Al", 0.32, 0.842, 0.7254], ["B", 0.8498, 0.1838, 0.9039], ["O", 0.2813, 0.1418, 0.6682], ["O", 0.3506, 0.0176, 0.4944], ["Al", 0.1639, 0.1954, 0.9412], ["Al", 0.8446, 0.1233, 0.5283], ["O", 0.7792, 0.9851, 0.527], ["O", 0.6991, 0.7036, 0.9229], ["Al", 0.1672, 0.3599, 0.6068], ["O", 0.3223, 0.2574, 0.487], ["Al", 0.8893, 0.6587, 0.6166], ["O", 0.6796, 0.5835, 0.8412], ["O", 0.6413, 0.3949, 0.8541], ["Al", 0.9753, 0.7926, 0.6792], ["Al", 0.1357, 0.7039, 0.9466], ["O", 0.8281, 0.8499, 0.7567], ["Al", 0.9553, 0.2323, 0.8063], ["O", 0.7905, 0.5026, 0.5146], ["B", 0.102, 0.6038, 0.4791], ["O", 0.7495, 0.7666, 0.8388], ["Al", 0.373, 0.6927, 0.6368], ["O", 0.1069, 0.5828, 0.4394], ["Al", 0.2452, 0.7126, 0.536], ["O", 0.6469, 0.2729, 0.56], ["B", 0.9351, 0.5475, 0.9035], ["B", 0.2449, 0.0812, 0.7007], ["O", 0.5893, 0.9653, 0.4786], ["O", 0.4878, 0.5303, 0.8541], ["O", 0.0943, 0.1447, 0.9819], ["B", 0.9678, 0.2694, 0.5678], ["Al", 0.2028, 0.4558, 0.9127], ["O", 0.6141, 0.8055, 0.5416], ["O", 0.2728, 0.0918, 0.9369], ["O", 0.234, 0.7134, 0.6233], ["Al", 0.9123, 0.9882, 0.8663], ["B", 0.129, 0.7253, 0.6098], ["O", 0.9121, 0.6943, 0.568], ["Al", 0.6715, 0.3568, 0.6015], ["B", 0.4945, 0.1115, 0.5777], ["Al", 0.8627, 0.837, 0.8056], ["O", 0.044, 0.2887, 0.5976], ["B", 0.4318, 0.343, 0.9391], ["O", 0.6337, 0.8798, 0.9511], ["B", 0.1038, 0.2253, 0.7368], ["B", 0.4226, 0.1991, 0.8503], ["O", 0.642, 0.6027, 0.5448], ["O", 0.9909, 0.8357, 0.5254], ["O", 0.4117, 0.8978, 0.9802], ["O", 0.3951, 0.2997, 0.9738], ["Al", 0.4289, 0.3604, 0.4992], ["O", 0.4817, 0.7149, 0.6064], ["O", 0.6476, 0.0043, 0.867], ["O", 0.0372, 0.4904, 0.8995], ["O", 0.1312, 0.6738, 0.9986], ["O", 0.9493, 0.2558, 0.8984], ["O", 0.6101, 0.6504, 0.459], ["O", 0.0594, 0.5719, 0.8244], ["O", 0.3053, 0.8436, 0.5278], ["O", 0.6927, 0.5051, 0.751], ["O", 0.9084, 0.5162, 0.6314], ["B", 0.8638, 0.0068, 0.6901], ["O", 0.8705, 0.0724, 0.9064], ["Al", 0.2537, 0.0641, 0.8852], ["O", 0.1818, 0.6859, 0.4897], ["O", 0.9793, 0.1237, 0.8433], ["O", 0.2165, 0.5751, 0.9419], ["Al", 0.6059, 0.7083, 0.5825], ["B", 0.0779, 0.1051, 0.4958], ["O", 0.3541, 0.4012, 0.915], ["Al", 0.6287, 0.6525, 0.7364], ["O", 0.133, 0.3427, 0.9384], ["O", 0.0562, 0.3049, 0.8395], ["O", 0.955, 0.3588, 0.6745], ["O", 0.9109, 0.4011, 0.4556], ["Al", 0.6247, 0.2875, 0.8874], ["B", 0.313, 0.4902, 0.5572], ["O", 0.7885, 0.341, 0.6411], ["O", 0.1328, 0.1647, 0.8892], ["O", 0.5641, 0.6984, 0.9728], ["B", 0.1498, 0.4459, 0.7444], ["Al", 0.0244, 0.718, 0.8501], ["O", 0.536, 0.1696, 0.8651], ["O", 0.507, 0.1708, 0.6115], ["O", 0.782, 0.7657, 0.4907], ["O", 0.7415, 0.4706, 0.5823], ["O", 0.5548, 0.0272, 0.5626], ["O", 0.177, 0.4123, 0.7803], ["O", 0.5294, 0.3887, 0.6185], ["Al", 0.8107, 0.4156, 0.7719], ["O", 0.2982, 0.284, 0.6184], ["O", 0.4184, 0.8643, 0.7613]]}, "definitions": "The barrier for holes is the channel's valence edge less the insulator's, and that for electrons is the insulator's conduction edge less the channel's. By our own rule, the glass's valence edge passes over one filled level for every 20 anions, which in oxides usually puts it 0.2 to 0.7 eV under the highest, and with nitrogen can put it further. Its conduction edge passes over up to as many empty levels that are spread over fewer than ten atoms.", "run_times": ["r²SCAN and HSE06 on the channel's crystal in our DFT code (8 atoms): 279 s on 16 vCPUs (AMD EPYC).", "melt, quench and vibrations of the glass with PET-MAD, 6 runs (130 atoms): 977 to 2,703 s each on 4 vCPUs (AMD EPYC, Intel Xeon).", "r²SCAN relaxation of the glass in our DFT code, 6 runs (130 atoms): 220 to 573 s each on 16 vCPUs (AMD EPYC, Intel Xeon).", "levels of the glass in our DFT code, once with HSE06 and twice with dielectric-dependent PBE0, 6 runs (130 atoms): 246 to 554 s each on 16 vCPUs (AMD EPYC, Intel Xeon).", "melt and quench of the insulator on the channel with PET-MAD, 10 runs (275 atoms): 902 to 1,653 s each on 16 vCPUs (AMD EPYC, Intel Xeon).", "r²SCAN relaxation of the stack in our DFT code, 10 runs (275 atoms): 171 to 714 s each on 16 vCPUs (AMD EPYC, Intel Xeon)."]}